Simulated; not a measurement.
{"series": "A free film of a compound in the phase polar orthorhombic (Pca2₁) with (101) faces, 8 layers of cations thick, at its crystal's own lattice, with 1 × (O replaced by N on the polarisation's positive face and H⁺ added on its negative one) in the cell", "what_changes": "the compound", "about": "These values are gathered from the members' own records, and the series may have further members that aren't given here. A pair of members is compared in the methods that have both. The methods disagree on it if two put it in opposite orders, each by more than any stated margin, and it's otherwise too close to tell if one is within that margin. Signs are counted likewise. A percentage is null where the mean size is within the margin. Agreement between methods doesn't show that they're right.", "quantities": [{"quantity": "the mean surface energy of its two faces, against free NH3 and H2O at 0 K, in J/m²", "methods_and_checks": ["Single points, in VASP unless another code is named, on r²SCAN+rVV10 structures that the learned potential PET-MAD searched, at 0 K with static nuclei. One-shot HSE06 is HSE06's energy and levels on r²SCAN+rVV10's orbitals, without self-consistency. It hasn't been checked against measurements. A search with twice the effort, from another seed, found a lower form, by over 0.02 J/m², in 3 of 34 films with an ending or moved ions that keep their phase. The largest gain was 0.09 J/m², or 8% of their mean surface energy. The records give the forms so found, but a film with no such start may have missed as much."], "members": [{"member": "HfO2", "note": "The bare film that its change counts from is only metastable, 0.27 J/m² over one that has left the phase, in r²SCAN+rVV10.", "r²SCAN+rVV10": 2.356, "r²SCAN": 2.098, "PBEsol": 1.944, "LDA": 2.198, "one-shot HSE06": 1.919, "HSE06": 1.912}, {"member": "ZrO2", "note": "The bare film that its change counts from is only metastable, 0.24 J/m² over one that has left the phase, in r²SCAN+rVV10.", "r²SCAN+rVV10": 2.15, "r²SCAN": 1.921, "PBEsol": 1.765, "LDA": 1.983, "one-shot HSE06": 1.777, "HSE06": 1.775}, {"member": "Hf0.5Zr0.5O2", "note": "The bare film that its change counts from is only metastable, 0.21 J/m² over one that has left the phase, in r²SCAN+rVV10.", "r²SCAN+rVV10": 2.249, "r²SCAN": 2.002, "PBEsol": 1.866, "LDA": 2.12, "one-shot HSE06": 1.845, "HSE06": 1.84}], "agreement": {"margin": 0.02, "all methods": {"on_each_member's_sign": {"agree": 3, "disagree": 0}, "on_each_pair's_order": {"agree": 3, "disagree": 0}}, "r²SCAN against r²SCAN+rVV10": {"on_each_member's_sign": {"agree": 3, "disagree": 0}, "on_each_pair's_order": {"agree": 3, "disagree": 0}, "mean_difference": -0.245, "mean_absolute_difference_as_percent_of_the_mean_size": 10.9, "mean_absolute_difference_in_changes_between_members_as_percent_of_their_mean_size": 14.1}, "PBEsol against r²SCAN+rVV10": {"on_each_member's_sign": {"agree": 3, "disagree": 0}, "on_each_pair's_order": {"agree": 3, "disagree": 0}, "mean_difference": -0.393, "mean_absolute_difference_as_percent_of_the_mean_size": 17.5, "mean_absolute_difference_in_changes_between_members_as_percent_of_their_mean_size": 14.1}, "LDA against r²SCAN+rVV10": {"on_each_member's_sign": {"agree": 3, "disagree": 0}, "on_each_pair's_order": {"agree": 3, "disagree": 0}, "mean_difference": -0.151, "mean_absolute_difference_as_percent_of_the_mean_size": 6.7, "mean_absolute_difference_in_changes_between_members_as_percent_of_their_mean_size": 18.4}, "one-shot HSE06 against r²SCAN+rVV10": {"on_each_member's_sign": {"agree": 3, "disagree": 0}, "on_each_pair's_order": {"agree": 3, "disagree": 0}, "mean_difference": -0.405, "mean_absolute_difference_as_percent_of_the_mean_size": 18.0, "mean_absolute_difference_in_changes_between_members_as_percent_of_their_mean_size": 31.1}, "HSE06 against r²SCAN+rVV10": {"on_each_member's_sign": {"agree": 3, "disagree": 0}, "on_each_pair's_order": {"agree": 3, "disagree": 0}, "mean_difference": -0.409, "mean_absolute_difference_as_percent_of_the_mean_size": 18.2, "mean_absolute_difference_in_changes_between_members_as_percent_of_their_mean_size": 33.5}}}, {"quantity": "the film's energy over the compound's usual crystal, against free NH3 and H2O at 0 K, in meV per cation", "methods_and_checks": ["Single points, in VASP unless another code is named, on r²SCAN+rVV10 structures that the learned potential PET-MAD searched, at 0 K with static nuclei. One-shot HSE06 is HSE06's energy and levels on r²SCAN+rVV10's orbitals, without self-consistency. It hasn't been checked against measurements. A search with twice the effort, from another seed, found a lower form, by over 0.02 J/m², in 3 of 34 films with an ending or moved ions that keep their phase. The largest gain was 0.09 J/m², or 8% of their mean surface energy. The records give the forms so found, but a film with no such start may have missed as much."], "members": [{"member": "HfO2", "note": "The bare film that its change counts from is only metastable, 0.27 J/m² over one that has left the phase, in r²SCAN+rVV10.", "r²SCAN+rVV10": 713.7, "r²SCAN": 657.4, "PBEsol": 612.2, "LDA": 672.8, "one-shot HSE06": 616.8, "HSE06": 615.5}, {"member": "ZrO2", "note": "The bare film that its change counts from is only metastable, 0.24 J/m² over one that has left the phase, in r²SCAN+rVV10.", "r²SCAN+rVV10": 656.8, "r²SCAN": 605.7, "PBEsol": 562.9, "LDA": 613.7, "one-shot HSE06": 576.5, "HSE06": 576.1}, {"member": "Hf0.5Zr0.5O2", "note": "The bare film that its change counts from is only metastable, 0.21 J/m² over one that has left the phase, in r²SCAN+rVV10.", "r²SCAN+rVV10": 684.4, "r²SCAN": 629.6, "PBEsol": 591.1, "LDA": 652.0, "one-shot HSE06": 595.9, "HSE06": 594.8}], "agreement": {"margin": 3.0, "all methods": {"on_each_member's_sign": {"agree": 3, "disagree": 0}, "on_each_pair's_order": {"agree": 3, "disagree": 0}}, "r²SCAN against r²SCAN+rVV10": {"on_each_member's_sign": {"agree": 3, "disagree": 0}, "on_each_pair's_order": {"agree": 3, "disagree": 0}, "mean_difference": -54.1, "mean_absolute_difference_as_percent_of_the_mean_size": 7.9, "mean_absolute_difference_in_changes_between_members_as_percent_of_their_mean_size": 9.1}, "PBEsol against r²SCAN+rVV10": {"on_each_member's_sign": {"agree": 3, "disagree": 0}, "on_each_pair's_order": {"agree": 3, "disagree": 0}, "mean_difference": -96.2, "mean_absolute_difference_as_percent_of_the_mean_size": 14.0, "mean_absolute_difference_in_changes_between_members_as_percent_of_their_mean_size": 14.4}, "LDA against r²SCAN+rVV10": {"on_each_member's_sign": {"agree": 3, "disagree": 0}, "on_each_pair's_order": {"agree": 3, "disagree": 0}, "mean_difference": -38.8, "mean_absolute_difference_as_percent_of_the_mean_size": 5.7, "mean_absolute_difference_in_changes_between_members_as_percent_of_their_mean_size": 18.8}, "one-shot HSE06 against r²SCAN+rVV10": {"on_each_member's_sign": {"agree": 3, "disagree": 0}, "on_each_pair's_order": {"agree": 3, "disagree": 0}, "mean_difference": -88.6, "mean_absolute_difference_as_percent_of_the_mean_size": 12.9, "mean_absolute_difference_in_changes_between_members_as_percent_of_their_mean_size": 29.2}, "HSE06 against r²SCAN+rVV10": {"on_each_member's_sign": {"agree": 3, "disagree": 0}, "on_each_pair's_order": {"agree": 3, "disagree": 0}, "mean_difference": -89.5, "mean_absolute_difference_as_percent_of_the_mean_size": 13.1, "mean_absolute_difference_in_changes_between_members_as_percent_of_their_mean_size": 30.8}}}, {"quantity": "the film's gap, in eV", "methods_and_checks": ["Single points, in VASP unless another code is named, on r²SCAN+rVV10 structures that the learned potential PET-MAD searched, at 0 K with static nuclei. One-shot HSE06 is HSE06's energy and levels on r²SCAN+rVV10's orbitals, without self-consistency. The crystals' ionisation energies in HSE06, one-shot or self-consistent, against 9 from photoemission on oxides and GaN: 7% off on average (our mark is 10%), and 3 are too large in size; the changes between them are 71% off (mark 50%), and 24 of 27 go the right way. This missed our marks. A search with twice the effort, from another seed, found a lower form, by over 0.02 J/m², in 3 of 34 films with an ending or moved ions that keep their phase. The largest gain was 0.09 J/m², or 8% of their mean surface energy. The records give the forms so found, but a film with no such start may have missed as much. With hydrogen on the faces, the levels depend on which of several nearly tied arrangements is lowest. In 33 of our first 94 watered films with several forms, those within 0.1 eV of each other differed by over 0.5 eV in the vacuum's step, and by up to 1.9 eV, or 30% of an ionisation energy. One-shot gaps are wider than self-consistent ones by 10% in TiO2, 32% in CeO2, and within 5% of them in our other compounds that had both."], "members": [{"member": "HfO2", "note": "The bare film that its change counts from is only metastable, 0.27 J/m² over one that has left the phase, in r²SCAN+rVV10.", "r²SCAN+rVV10": 4.03, "one-shot HSE06": 4.97, "HSE06": 4.77}, {"member": "ZrO2", "note": "The bare film that its change counts from is only metastable, 0.24 J/m² over one that has left the phase, in r²SCAN+rVV10.", "r²SCAN+rVV10": 3.4, "one-shot HSE06": 4.58, "HSE06": 4.36}, {"member": "Hf0.5Zr0.5O2", "note": "The bare film that its change counts from is only metastable, 0.21 J/m² over one that has left the phase, in r²SCAN+rVV10.", "r²SCAN+rVV10": 3.92, "one-shot HSE06": 5.0, "HSE06": 4.79}], "agreement": {"margin": 0.05, "all methods": {"on_each_member's_sign": {"agree": 3, "disagree": 0}, "on_each_pair's_order": {"agree": 2, "disagree": 0, "too_close_to_tell": 1}}, "one-shot HSE06 against r²SCAN+rVV10": {"on_each_member's_sign": {"agree": 3, "disagree": 0}, "on_each_pair's_order": {"agree": 2, "disagree": 0, "too_close_to_tell": 1}, "mean_difference": 1.07, "mean_absolute_difference_as_percent_of_the_mean_size": 28.2, "mean_absolute_difference_in_changes_between_members_as_percent_of_their_mean_size": 38.1}, "HSE06 against r²SCAN+rVV10": {"on_each_member's_sign": {"agree": 3, "disagree": 0}, "on_each_pair's_order": {"agree": 2, "disagree": 0, "too_close_to_tell": 1}, "mean_difference": 0.857, "mean_absolute_difference_as_percent_of_the_mean_size": 22.6, "mean_absolute_difference_in_changes_between_members_as_percent_of_their_mean_size": 34.9}}}, {"quantity": "the crystal's ionisation energy through the film's faces, as their mean, in eV", "methods_and_checks": ["Single points, in VASP unless another code is named, on r²SCAN+rVV10 structures that the learned potential PET-MAD searched, at 0 K with static nuclei. One-shot HSE06 is HSE06's energy and levels on r²SCAN+rVV10's orbitals, without self-consistency. The crystals' ionisation energies in HSE06, one-shot or self-consistent, against 9 from photoemission on oxides and GaN: 7% off on average (our mark is 10%), and 3 are too large in size; the changes between them are 71% off (mark 50%), and 24 of 27 go the right way. This missed our marks. A search with twice the effort, from another seed, found a lower form, by over 0.02 J/m², in 3 of 34 films with an ending or moved ions that keep their phase. The largest gain was 0.09 J/m², or 8% of their mean surface energy. The records give the forms so found, but a film with no such start may have missed as much. With hydrogen on the faces, the levels depend on which of several nearly tied arrangements is lowest. In 33 of our first 94 watered films with several forms, those within 0.1 eV of each other differed by over 0.5 eV in the vacuum's step, and by up to 1.9 eV, or 30% of an ionisation energy. One-shot gaps are wider than self-consistent ones by 10% in TiO2, 32% in CeO2, and within 5% of them in our other compounds that had both."], "members": [{"member": "HfO2", "note": "The bare film that its change counts from is only metastable, 0.27 J/m² over one that has left the phase, in r²SCAN+rVV10.", "r²SCAN+rVV10": 6.46, "one-shot HSE06": 7.21, "HSE06": 7.14}, {"member": "ZrO2", "note": "The bare film that its change counts from is only metastable, 0.24 J/m² over one that has left the phase, in r²SCAN+rVV10.", "r²SCAN+rVV10": 6.25, "one-shot HSE06": 6.99, "HSE06": 6.92}, {"member": "Hf0.5Zr0.5O2", "note": "The bare film that its change counts from is only metastable, 0.21 J/m² over one that has left the phase, in r²SCAN+rVV10.", "r²SCAN+rVV10": 6.41, "one-shot HSE06": 7.16, "HSE06": 7.08}], "agreement": {"margin": 0.05, "all methods": {"on_each_member's_sign": {"agree": 3, "disagree": 0}, "on_each_pair's_order": {"agree": 2, "disagree": 0, "too_close_to_tell": 1}}, "one-shot HSE06 against r²SCAN+rVV10": {"on_each_member's_sign": {"agree": 3, "disagree": 0}, "on_each_pair's_order": {"agree": 2, "disagree": 0, "too_close_to_tell": 1}, "mean_difference": 0.747, "mean_absolute_difference_as_percent_of_the_mean_size": 11.7, "mean_absolute_difference_in_changes_between_members_as_percent_of_their_mean_size": 4.8}, "HSE06 against r²SCAN+rVV10": {"on_each_member's_sign": {"agree": 3, "disagree": 0}, "on_each_pair's_order": {"agree": 2, "disagree": 0, "too_close_to_tell": 1}, "mean_difference": 0.673, "mean_absolute_difference_as_percent_of_the_mean_size": 10.6, "mean_absolute_difference_in_changes_between_members_as_percent_of_their_mean_size": 4.8}}}, {"quantity": "the energy of the change from the bare film, against free NH3 and H2O at 0 K, in eV for each pair of charges", "methods_and_checks": ["Single points, in VASP unless another code is named, on r²SCAN+rVV10 structures that the learned potential PET-MAD searched, at 0 K with static nuclei. One-shot HSE06 is HSE06's energy and levels on r²SCAN+rVV10's orbitals, without self-consistency. It hasn't been checked against measurements. A search with twice the effort, from another seed, found a lower form, by over 0.02 J/m², in 3 of 34 films with an ending or moved ions that keep their phase. The largest gain was 0.09 J/m², or 8% of their mean surface energy. The records give the forms so found, but a film with no such start may have missed as much."], "members": [{"member": "HfO2", "note": "The bare film that its change counts from is only metastable, 0.27 J/m² over one that has left the phase, in r²SCAN+rVV10.", "r²SCAN+rVV10": -0.063, "r²SCAN": -0.001, "PBEsol": -0.115, "LDA": -0.036, "one-shot HSE06": -0.055, "HSE06": -0.048}, {"member": "ZrO2", "note": "The bare film that its change counts from is only metastable, 0.24 J/m² over one that has left the phase, in r²SCAN+rVV10.", "r²SCAN+rVV10": 0.032, "r²SCAN": 0.091, "PBEsol": -0.088, "LDA": -0.186, "one-shot HSE06": -0.015, "HSE06": -0.015}, {"member": "Hf0.5Zr0.5O2", "note": "The bare film that its change counts from is only metastable, 0.21 J/m² over one that has left the phase, in r²SCAN+rVV10.", "r²SCAN+rVV10": 0.192, "r²SCAN": 0.237, "PBEsol": 0.158, "LDA": 0.295, "one-shot HSE06": 0.194, "HSE06": 0.203}], "agreement": {"margin": 0.03, "all methods": {"on_each_member's_sign": {"agree": 1, "disagree": 1, "too_close_to_tell": 1}, "on_each_pair's_order": {"agree": 2, "disagree": 1}}, "r²SCAN against r²SCAN+rVV10": {"on_each_member's_sign": {"agree": 2, "disagree": 0, "too_close_to_tell": 1}, "on_each_pair's_order": {"agree": 3, "disagree": 0}, "mean_difference": 0.0553, "mean_absolute_difference_as_percent_of_the_mean_size": 57.8, "mean_absolute_difference_in_changes_between_members_as_percent_of_their_mean_size": 6.7}, "PBEsol against r²SCAN+rVV10": {"on_each_member's_sign": {"agree": 2, "disagree": 1}, "on_each_pair's_order": {"agree": 2, "disagree": 0, "too_close_to_tell": 1}, "mean_difference": -0.0687, "mean_absolute_difference_as_percent_of_the_mean_size": 71.8, "mean_absolute_difference_in_changes_between_members_as_percent_of_their_mean_size": 33.7}, "LDA against r²SCAN+rVV10": {"on_each_member's_sign": {"agree": 2, "disagree": 1}, "on_each_pair's_order": {"agree": 2, "disagree": 1}, "mean_difference": -0.0293, "mean_absolute_difference_as_percent_of_the_mean_size": 121.3, "mean_absolute_difference_in_changes_between_members_as_percent_of_their_mean_size": 125.9}, "one-shot HSE06 against r²SCAN+rVV10": {"on_each_member's_sign": {"agree": 2, "disagree": 0, "too_close_to_tell": 1}, "on_each_pair's_order": {"agree": 3, "disagree": 0}, "mean_difference": -0.0123, "mean_absolute_difference_as_percent_of_the_mean_size": 19.9, "mean_absolute_difference_in_changes_between_members_as_percent_of_their_mean_size": 21.6}, "HSE06 against r²SCAN+rVV10": {"on_each_member's_sign": {"agree": 2, "disagree": 0, "too_close_to_tell": 1}, "on_each_pair's_order": {"agree": 3, "disagree": 0}, "mean_difference": -0.007, "mean_absolute_difference_as_percent_of_the_mean_size": 25.4, "mean_absolute_difference_in_changes_between_members_as_percent_of_their_mean_size": 24.3}}}, {"quantity": "the mean surface stress, in N/m", "methods_and_checks": ["Single points, in VASP unless another code is named, on r²SCAN+rVV10 structures that the learned potential PET-MAD searched, at 0 K with static nuclei. One-shot HSE06 is HSE06's energy and levels on r²SCAN+rVV10's orbitals, without self-consistency. It hasn't been checked against measurements. A search with twice the effort, from another seed, found a lower form, by over 0.02 J/m², in 3 of 34 films with an ending or moved ions that keep their phase. The largest gain was 0.09 J/m², or 8% of their mean surface energy. The records give the forms so found, but a film with no such start may have missed as much."], "members": [{"member": "HfO2", "note": "The bare film that its change counts from is only metastable, 0.27 J/m² over one that has left the phase, in r²SCAN+rVV10.", "r²SCAN+rVV10": 1.92}, {"member": "ZrO2", "note": "The bare film that its change counts from is only metastable, 0.24 J/m² over one that has left the phase, in r²SCAN+rVV10.", "r²SCAN+rVV10": 0.04}, {"member": "Hf0.5Zr0.5O2", "note": "The bare film that its change counts from is only metastable, 0.21 J/m² over one that has left the phase, in r²SCAN+rVV10.", "r²SCAN+rVV10": 1.88}]}, {"quantity": "the vacuum's level beside the polarisation's negative face, over that beside its positive one, in eV", "methods_and_checks": ["Single points, in VASP unless another code is named, on r²SCAN+rVV10 structures that the learned potential PET-MAD searched, at 0 K with static nuclei. One-shot HSE06 is HSE06's energy and levels on r²SCAN+rVV10's orbitals, without self-consistency. It hasn't been checked against measurements. A search with twice the effort, from another seed, found a lower form, by over 0.02 J/m², in 3 of 34 films with an ending or moved ions that keep their phase. The largest gain was 0.09 J/m², or 8% of their mean surface energy. The records give the forms so found, but a film with no such start may have missed as much. With hydrogen on the faces, the levels depend on which of several nearly tied arrangements is lowest. In 33 of our first 94 watered films with several forms, those within 0.1 eV of each other differed by over 0.5 eV in the vacuum's step, and by up to 1.9 eV, or 30% of an ionisation energy."], "members": [{"member": "HfO2", "note": "The bare film that its change counts from is only metastable, 0.27 J/m² over one that has left the phase, in r²SCAN+rVV10.", "r²SCAN+rVV10": -0.75, "r²SCAN": -0.75, "PBEsol": -0.71, "LDA": -0.69}, {"member": "ZrO2", "note": "The bare film that its change counts from is only metastable, 0.24 J/m² over one that has left the phase, in r²SCAN+rVV10.", "r²SCAN+rVV10": -0.44, "r²SCAN": -0.44, "PBEsol": -0.38, "LDA": -0.39}, {"member": "Hf0.5Zr0.5O2", "note": "The bare film that its change counts from is only metastable, 0.21 J/m² over one that has left the phase, in r²SCAN+rVV10.", "r²SCAN+rVV10": -0.75, "r²SCAN": -0.76, "PBEsol": -0.7, "LDA": -0.69}], "agreement": {"margin": 0.05, "all methods": {"on_each_member's_sign": {"agree": 3, "disagree": 0}, "on_each_pair's_order": {"agree": 2, "disagree": 0, "too_close_to_tell": 1}}, "r²SCAN against r²SCAN+rVV10": {"on_each_member's_sign": {"agree": 3, "disagree": 0}, "on_each_pair's_order": {"agree": 2, "disagree": 0, "too_close_to_tell": 1}, "mean_difference": -0.00333, "mean_absolute_difference_as_percent_of_the_mean_size": 0.5, "mean_absolute_difference_in_changes_between_members_as_percent_of_their_mean_size": 3.2}, "PBEsol against r²SCAN+rVV10": {"on_each_member's_sign": {"agree": 3, "disagree": 0}, "on_each_pair's_order": {"agree": 2, "disagree": 0, "too_close_to_tell": 1}, "mean_difference": 0.05, "mean_absolute_difference_as_percent_of_the_mean_size": 7.7, "mean_absolute_difference_in_changes_between_members_as_percent_of_their_mean_size": 6.5}, "LDA against r²SCAN+rVV10": {"on_each_member's_sign": {"agree": 3, "disagree": 0}, "on_each_pair's_order": {"agree": 2, "disagree": 0, "too_close_to_tell": 1}, "mean_difference": 0.0567, "mean_absolute_difference_as_percent_of_the_mean_size": 8.8, "mean_absolute_difference_in_changes_between_members_as_percent_of_their_mean_size": 3.2}}}, {"quantity": "the polar shift in the film's middle, as a percentage of the crystal's", "methods_and_checks": ["Single points, in VASP unless another code is named, on r²SCAN+rVV10 structures that the learned potential PET-MAD searched, at 0 K with static nuclei. One-shot HSE06 is HSE06's energy and levels on r²SCAN+rVV10's orbitals, without self-consistency. It hasn't been checked against measurements. A search with twice the effort, from another seed, found a lower form, by over 0.02 J/m², in 3 of 34 films with an ending or moved ions that keep their phase. The largest gain was 0.09 J/m², or 8% of their mean surface energy. The records give the forms so found, but a film with no such start may have missed as much. With hydrogen on the faces, the levels depend on which of several nearly tied arrangements is lowest. In 33 of our first 94 watered films with several forms, those within 0.1 eV of each other differed by over 0.5 eV in the vacuum's step, and by up to 1.9 eV, or 30% of an ionisation energy."], "members": [{"member": "HfO2", "note": "The bare film that its change counts from is only metastable, 0.27 J/m² over one that has left the phase, in r²SCAN+rVV10.", "r²SCAN+rVV10": 105.0}, {"member": "ZrO2", "note": "The bare film that its change counts from is only metastable, 0.24 J/m² over one that has left the phase, in r²SCAN+rVV10.", "r²SCAN+rVV10": 99.0}, {"member": "Hf0.5Zr0.5O2", "note": "The bare film that its change counts from is only metastable, 0.21 J/m² over one that has left the phase, in r²SCAN+rVV10.", "r²SCAN+rVV10": 106.0}]}]}